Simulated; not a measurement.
{"formula": "Yb4Cu2Sn5", "space_group": "Pmmn", "property": "relaxed structure and formation energy", "method": {"name": "r²SCAN", "program": "dft", "known_error": "On alloys and other crystals with few anions or none in our tests, it missed measured formation enthalpies by 0.05 eV per atom and volumes by 1.5% on average. Its competing phases and elements may have used any of our builds. Put on one zero, their energies agreed within 0.13 meV per atom in nine of ten, but about one magnetic run in fifty ended in another state."}, "notes": ["A learned potential took the relaxation's first steps, and DFT finished it. No distortion of lower symmetry was looked for, except any that an order of spins or orbitals brings, so the crystal may be unstable against one.", "The hull is built from a list of measured and predicted phases of these elements, in the same method. Most of those were relaxed by a learned potential and then loosely by DFT, which in a few left the potential's cell as it was.", "In our tests the cohesive energies of 22 transition metals missed by 0.4 eV per atom on average, and a compound carries its elements' errors in proportion.", "The states at the Fermi level are averaged over about 0.1 eV.", "A label such as Yb1 counts that element's sites, in the structure's order.", "The formation energy is relative to fcc Yb, fcc Cu and grey Sn.", "Our list of phases has no other structure of this formula, so none was compared.", "r²SCAN binds trivalent Yb too weakly, by about 0.6 eV for each Yb atom beyond its usual error, and divalent YbCl₂ by 0.4, in our tests against measurement. It also puts Yb's filled 4f levels too high, which narrows the gap of a compound of divalent Yb or closes it. r²SCAN puts grey tin, the reference for Sn, about 0.1 eV per atom too far below white tin, the metal (against the real difference in Mehl et al., arXiv:2010.07168). So a metal's formation energy can be about 0.1 eV too high for each Sn atom, as our fit to measured intermetallics also finds, with a wide scatter. That changes its energy above the hull only where elemental Sn is a competing phase."], "caution": "Some of these results are doubtful; see the notes after them.", "values": {"formation_energy_eV_per_atom": -0.59, "energy_above_hull_meV_per_atom": 0, "cohesive_energy_eV_per_atom": 3.52, "band_gap_eV": 0.0, "states_at_fermi_level_per_eV_per_atom": 1.01, "unenhanced_sommerfeld_coefficient_mJ_per_K2_per_mol_of_atoms": 2.37, "density_g_per_cm3": 8.76, "volume_Å3_per_atom": 24.35, "magnetic_order": "antiferromagnetic", "kind_of_order_is_decided_in_this_method": false, "net_moment_μB_per_formula_unit": 0.0, "formation_energy_with_spin_orbit_eV_per_atom": -0.599, "band_gap_with_spin_orbit_eV": 0.0, "states_at_fermi_level_with_spin_orbit_per_eV_per_atom": null, "dimensions_of_bonding": 3, "is_polar": false, "nearest_neighbours_Å": {"Cu–Sn": 2.65, "Yb–Cu": 3.08, "Yb–Sn": 3.18}, "neighbours": {"Yb1": "8 Sn (2 at 3.22, 4 at 3.27 and 2 at 3.49 Å) and 1 Yb at 3.76 Å", "Yb2": "4 Cu at 3.08 Å, 8 Sn (2 at 3.19, 4 at 3.25 and 2 at 3.40 Å) and 3 Yb (2 at 3.65 and 1 at 3.76 Å)", "Yb3": "2 Cu at 3.11 Å, 7 Sn (6 at 3.18 to 3.31 and 1 at 3.79 Å) and 1 Yb at 3.65 Å", "Cu": "5 Sn (1 at 2.65, 2 at 2.71 and 2 at 2.73 Å) and 4 Yb (2 at 3.08 and 2 at 3.11 Å)", "Sn1": "2 Cu at 2.73 Å (95° apart), 4 Sn at 3.19 Å and 6 Yb (2 at 3.22, 2 at 3.40 and 2 at 3.79 Å)", "Sn2": "3 Cu (2 at 2.71 and 1 at 2.73 Å), 4 Sn (2 at 3.19 and 2 at 3.45 Å) and 5 Yb at 3.19 to 3.49 Å", "Sn3": "1 Cu at 2.65 Å, 1 Sn at 2.94 Å and 7 Yb at 3.18 to 3.27 Å"}, "lowest_mixture_of_other_formulas": [{"formula": "Yb3Cu2Sn4", "space_group": "C2/m", "share_of_atoms": 0.545, "formation_energy_eV_per_atom": -0.55, "structure_is_by_analogy": true}, {"formula": "Yb6Cu2Sn7", "space_group": "C2/m", "share_of_atoms": 0.455, "formation_energy_eV_per_atom": -0.632, "structure_is_by_analogy": true}], "energy_above_that_mixture_meV_per_atom": -3}, "measured": ["Measured at an unlisted temperature: a = 4.413 Å, b = 13.887 Å and c = 8.830 Å (Fornasini et al., Zeitschrift für Kristallographie - New Crystal Structures 216, 21, 2001; COD 8100896). The relaxed volume is 1.0% smaller. In the measured cell, the relaxed fractional coordinates put every atom within 0.07 Å of its measured place.", "Measured: volume 24.60 Å³/atom (293 K, diffraction)."], "structure": {"origin_choice": 2, "cell": {"a": 4.447, "b": 13.902, "c": 8.666}, "sites": [["Yb", "2a", 0.25, 0.25, 0.134], ["Yb", "2a", 0.25, 0.25, 0.7], ["Yb", "4e", 0.25, 0.5061, 0.7921], ["Cu", "4e", 0.25, 0.6055, 0.3834], ["Sn", "2b", 0.25, 0.75, 0.5971], ["Sn", "4e", 0.25, 0.0875, 0.4405], ["Sn", "4e", 0.25, 0.6444, 0.0846]], "relaxed_in": "r²SCAN", "before_relaxation": {"source": "a measured one from the Crystallography Open Database", "space_group": "Pmmn", "origin_choice": 2, "cell": {"a": 4.413, "b": 13.887, "c": 8.83}, "sites": [["Yb", "2a", 0.25, 0.25, 0.1356], ["Yb", "2a", 0.25, 0.25, 0.699], ["Yb", "4e", 0.25, 0.5101, 0.7963], ["Cu", "4e", 0.25, 0.6078, 0.381], ["Sn", "2b", 0.25, 0.75, 0.5933], ["Sn", "4e", 0.25, 0.0869, 0.4447], ["Sn", "4e", 0.25, 0.6464, 0.089]]}}, "notes_on_the_results": {"notes": ["The values with spin–orbit coupling rest on a further run, with no atom moved and the spins started along c. All the others leave it out. The states vary steeply with energy near the Fermi level, so their average can be far from the density at that level itself.", "The relaxed crystal is itself among the listed phases, one from the Materials Project, and the Materials Project or the COD lists a sample in its space group.", "The magnetic order is undecided, since the lowest states are too close to rank with confidence. DFT often gives a metal weak moments that the real one lacks, so this one's may not be real.", "Spin–orbit coupling takes its largest spin moment from 0.28 to 0.12 μB."]}, "run_times": {"relaxation_and_ground_state": ["r²SCAN single point, 2 runs (22 atoms): 57 s (60 k-points, light settings) and 65 s (16 k-points, spin-polarised) on 4 vCPUs (Intel Xeon).", "r²SCAN single point, 14 runs: from 16 s (22 atoms, 60 k-points, spin-polarised, light settings) to 5.3 min (44 atoms, 90 k-points, spin-polarised) on 16 vCPUs, summing to 16 min.", "r²SCAN relaxation (22 atoms, 72 k-points, spin-polarised, 6 steps): 59 s on 16 vCPUs (AMD EPYC).", "r²SCAN single point with band energies (44 atoms, 90 k-points, bands at 92 k-points, spin-polarised): 15 min on 16 vCPUs (Intel Xeon).", "r²SCAN single point with density of states (44 atoms, 24 k-points, 192-point k-mesh for the density of states, spin-polarised): 98 s on 16 vCPUs (AMD EPYC).", "r²SCAN+SOC single point with density of states (44 atoms, 24 k-points, 192-point k-mesh for the density of states): 15 min on 16 vCPUs (AMD EPYC).", "Together these used 13 vCPU-hours."]}}